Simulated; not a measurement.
{"formula": "RbCeHgTe3", "space_group": "Cmcm", "property": "effective masses", "method": {"name": "r²SCAN+rVV10 without spin–orbit coupling or phonons, as the bare bands' conductivity masses, averaged over each edge's carriers at 300 K", "program": "The DFT code and BoltzTraP2 26.3.1", "known_error": "We have no test on magnets or on bands as narrow as its holes', whose masses depend strongly on the functional, and whose real carriers often hop as small polarons."}, "notes": ["A carrier's mass is the harmonic mean over directions.", "The distance to the next band is the least at one k-point, among the states within 0.1 eV of the edge.", "Spin–orbit coupling on its heavy atoms can change the masses markedly.", "Spin–orbit coupling splits a degenerate valence top, and can make the holes' density-of-states mass lighter.", "The moments are held in their order, which a real crystal may have lost at 300 K. Another order, even of nearly the same energy, can halve or double a heavy mass.", "Values are capped at 50 mₑ. A heavier mass is only rough, and the interpolation's noise can make it far too light.", "The remaining notes are on the crystal's structure and ground state.", "r²SCAN leaves the 4f electron of trivalent Ce at the Fermi level, which can make an insulator a metal. A partly filled 4f shell has several states in r²SCAN, and a calculation can end in one that is up to 0.1 eV per atom above the lowest.", "Beside the open 4f shell of trivalent Ce, Eu or Yb, the gap in r²SCAN+rVV10 usually opens at the 4f levels, and was 4 to 8 times too narrow in our tests on five oxides.", "r²SCAN+rVV10 can choose the wrong magnetic order, or give one to a crystal that really has none."], "caution": "Some of these results are doubtful; see the notes after them.", "values": {"electron_mass_mₑ": 0.31, "electron_masses_by_direction_mₑ": {"along a": 0.2, "along c": 0.33, "along b": 0.54}, "electron_density_of_states_mass_mₑ": 0.3, "effective_density_of_conduction_states_at_300_K_per_cm3": 4.1e+18, "distance_to_the_next_conduction_band_of_its_spin_eV": 0.2, "hole_mass_mₑ": "over 50", "hole_masses_by_direction_mₑ": {"along a": "over 50", "along c": "over 50", "along b": "over 50"}, "hole_density_of_states_mass_mₑ": 29, "effective_density_of_valence_states_at_300_K_per_cm3": 4e+21, "distance_to_the_next_valence_band_of_its_spin_eV": 0.0}, "structure": {"cell": {"a": 4.592, "b": 15.905, "c": 11.989}, "sites": [["Rb", "4c", 0, 0.2479, 0.25], ["Ce", "4a", 0, 0, 0], ["Hg", "4c", 0, 0.5405, 0.25], ["Te", "4c", 0, 0.9271, 0.25], ["Te", "8f", 0, 0.3646, 0.5532]], "relaxed_in": "r²SCAN+rVV10", "starting_structure": "a calculated one from the Open Quantum Materials Database"}, "ground_state": {"method": "r²SCAN+rVV10", "program": "dft", "energy_above_hull_meV_per_atom": 0, "magnetic_order": "antiferromagnetic"}, "notes_on_the_results": {"notes": ["Holes: 660 mₑ along a, 2000 along c and 7500 along b, with a harmonic mean of 1400. Their density-of-states mass, with all bands and valleys, is 29.2 mₑ. Two bands of one spin meet at the edge, to within 5 meV.", "The gap of these bands, 0.80 eV, is well under HSE06's, 1.79, so a light band's mass is probably too light.", "The conduction band may be cerium's 4f, which r²SCAN misplaces.", "The magnetic cell is twice as large as the crystal's primitive cell. That folds the bands, so the next band can be the same one, brought from another wavevector."]}, "run_times": {"this_property": ["r²SCAN+rVV10 single point with band energies, 7 runs (24 atoms, 48 k-points, spin-polarised): from 2.6 min (bands at 26 k-points) to 14 min (bands at 109 k-points) on 16 vCPUs, summing to 57 min.", "BoltzTraP2, band interpolation and Boltzmann transport (24 atoms, 18 bands, 399 irreducible k-points): 15 s on 4 vCPUs (AMD EPYC).", "Together these used 15 vCPU-hours."]}}